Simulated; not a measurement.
{"formula": "Na2PuGeSe4", "space_group": "P2/m", "property": "refractive index and optical absorption", "method": {"name": "r²SCAN+rVV10 by independent particles, moved to HSE06's gap, without excitons, local fields, phonons or spin–orbit coupling", "program": "dft", "known_error": "We have no test on magnets, and in our tests on 54 other crystals with direct gaps over 1.2 eV, it missed the refractive index measured below the gap by 3% on average."}, "notes": ["In a magnet one shift for all transitions is crude, and those within an ion's own shell, which colour many such crystals, are missing. With Pu, spin–orbit coupling could lower the edge by anything from almost nothing to about 1.2 eV, and no value from this spectrum is corrected for that. If p, d or f levels of Pu form a band edge, spin–orbit coupling mixes them, which can brighten a weak or forbidden transition, though not one that parity forbids. r²SCAN+rVV10 misplaces the f levels of Pu, so the transitions from or to them are unreliable.", "Spin–orbit coupling, which is left out, splits a partly filled f shell, and may change the gap and this spectrum markedly.", "The onsets share the error of HSE06's gap. We have no test on such magnets, and in our tests on four magnetic dioxides of actinides HSE06 missed the measured gap by 0.3 eV on average.", "The remaining notes are on the crystal's structure and ground state.", "A partly filled 5f shell has several states in r²SCAN, and a calculation can end in one that is up to 0.1 eV per atom above the lowest, with another gap and another ranking of the magnetic orders.", "r²SCAN puts the filled 5f levels of plutonium too high and the empty ones too low, so the real gap may be much wider than r²SCAN's.", "r²SCAN+rVV10 can choose the wrong magnetic order, or give one to a crystal that really has none."], "caution": "Some of these results are doubtful; see the notes after them.", "values": {"refractive_index_at_long_wavelengths": 3.26, "electronic_permittivity": 10.6, "refractive_index_at_589_nm": 2.87, "refractive_index_at_589_nm_by_polarisation": {"nearly perpendicular to the bc plane": 2.69, "at 8° from c": 2.86, "along b": 3.04}, "birefringence_at_long_wavelengths": 0.987, "birefringence_at_589_nm": 0.344, "abbe_number": null, "onset_of_direct_absorption_at_1_per_μm_eV": 0.74, "onset_above_band_gap_eV": 0.11, "onset_of_direct_absorption_at_10_per_μm_eV": 0.9, "direct_absorption_at_589_nm_per_μm": 7.0, "efficiency_of_an_ideal_solar_cell_0.5_μm_thick_by_direct_absorption_percent": 19.2}, "structure": {"cell": {"a": 7.112, "b": 4.114, "c": 7.143, "beta": 108.94}, "sites": [["Na", "1a", 0, 0, 0], ["Na", "1e", 0.5, 0.5, 0], ["Pu", "1f", 0, 0.5, 0.5], ["Ge", "1g", 0.5, 0, 0.5], ["Se", "2m", 0.2464, 0, 0.7294], ["Se", "2n", 0.2566, 0.5, 0.2759]], "relaxed_in": "r²SCAN+rVV10", "starting_structure": "a calculated one from the Alexandria database"}, "ground_state": {"method": "r²SCAN+rVV10", "program": "dft", "energy_above_hull_meV_per_atom": 74, "magnetic_order": "antiferromagnetic"}, "notes_on_the_results": {"notes": ["Every transition is moved up by 0.33 eV, which makes the least direct gap 0.72 eV, as in HSE06. The band gap in HSE06 is 0.63 eV, and without phonons nothing is absorbed between the two.", "The transition across r²SCAN+rVV10's least direct gap is forbidden or nearly so: its Kane energy 2|p|²/m is under 0.01 eV. The first transition at that point whose mean Kane energy is 1 eV or more lies 2.04 eV higher.", "The polarisations' onsets lie close together: their spread, from where one reaches 1 per μm to where all do, is 0.03 eV.", "Up to 8 eV, the mean ε₂, smoothed by 0.1 eV, has peaks of 8.4 at 1.0 eV and 11 at 4.0 eV.", "Light of 589 nm lies above the direct gap, so the index there is the real part of a complex one, which we haven't tested and which can change fast with the wavelength. The mean index rises by 0.1409 from 656 to 486 nm, for an Abbe number of 13.3, which doesn't count, since the crystal absorbs at or near those wavelengths.", "Sunlight (AM1.5G) offers 61.3 mA/cm² above the band gap of 0.63 eV, of which a film 500 nm thick on a mirror, with no reflection at its front, absorbs 58.5 by direct transitions. With only the radiative loss of a perfect absorber with that gap, a film's efficiency would be 19.2%.", "The remaining notes are on the crystal's structure and ground state.", "The ground state's moments on plutonium are the spins alone, without the orbital moments that spin–orbit coupling brings. The real moments on plutonium, and their order, may be quite different, or they may vanish."]}, "run_times": {"this_property": ["HSE06 single point with band energies, 3 runs (16 atoms, 3×3×3 k-mesh, spin-polarised): from 16 min (bands at 5 k-points) to 36 min (bands at 7 k-points) on 16 vCPUs (Intel Xeon), summing to 71 min.", "PBEsol+U single point, 3 runs (16 atoms, 6 k-points, spin-polarised): 23 to 69 s each on 4 vCPUs (Intel Xeon), summing to 2.3 min.", "PBEsol+U search for the lowest filling of the orbitals (16 atoms, 6 k-points, spin-polarised, light settings): 2.8 min on 4 vCPUs (Intel Xeon).", "r²SCAN+rVV10 single point with independent-particle optics, 2 runs (16 atoms, 120 k-points, spin-polarised): 2.0 min (1 k-point for the optics, 45 empty bands) and 36 min (97 empty bands, k·p interpolation between the k-points) on 16 vCPUs (Intel Xeon).", "Together these used 29 vCPU-hours."]}}